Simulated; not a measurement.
{"formula": "MgZn10In", "space_group": "Pmmm", "property": "optical response and colour of a metal", "method": {"name": "r²SCAN", "program": "dft", "known_error": "In our tests on 21 metals, its reflectance near 633 nm missed the measured one by 4 percentage points in the median, but by 19 to 28 in copper, TiN and AuAl₂, and in an earlier test by 38 in VN."}, "notes": ["The spectrum is that of independent particles, without local fields or spin–orbit coupling. The free electrons' damping isn't calculated, but taken as 0.1 eV. The transitions between bands are smeared by 0.1 eV, and their lifetimes, which would smooth peaks and dips, are left out.", "A reflectance is a flat surface's at normal incidence, and the colour is that of its mirror reflection in daylight. They and ε are means over polarisations. The film is free-standing and has that mean ε, and the sunlight is AM1.5G. The sphere is far smaller than the wavelength, and a value for a range is a mean over photon energy. The dip is the lowest clear local minimum from 390 to 750 nm, and its place is only rough.", "The lowest plasmon is taken as the first energy at which ε₁ rises through zero with an ε₂ under 2, or under 5 if that zero is sharp. The strongest peak of energy loss can lie far higher. Over 8 eV ε₁ often grazes zero, so the plasmon can be many eV wide, and another zero could have counted. Its energy hasn't been tested against measurement."], "structure": {"cell": {"a": 4.229, "b": 5.184, "c": 9.007}, "sites": [["Mg", "1a", 0, 0, 0], ["Zn", "1d", 0.5, 0, 0.5], ["Zn", "1f", 0.5, 0.5, 0], ["Zn", "2q", 0, 0, 0.3303], ["Zn", "2r", 0, 0.5, 0.1651], ["Zn", "4v", 0.5, 0.2437, 0.2406], ["In", "1g", 0, 0.5, 0.5]], "relaxed_in": "r²SCAN", "starting_structure": "a calculated one from the Alexandria database"}, "values": {"unscreened_plasma_energy_of_free_electrons_eV": 7.32, "least_unscreened_plasma_energy_over_polarisations_eV": 7.06, "polarisation_of_plasmon_and_onset": "none, as they are those of the mean ε", "lowest_plasmon_eV": 11.69, "interband_onset_eV": null, "reflectance_percent": {"450 nm": 83, "550 nm": 80, "633 nm": 80, "650 nm": 80}, "permittivity_at_633_nm": {"ε1": -28, "ε2": 26}, "dip_in_reflectance": {"wavelength_nm": 620, "reflectance_percent": 80}, "interband_ε2": {"0.5 eV": 172, "0.75 eV": 111, "1 eV": 73, "1.25 eV": 46, "1.5 eV": 30, "2 eV": 25, "3 eV": 9.5, "5 eV": 1.7}, "plasmonic_quality_−ε1/ε2_at_633_nm": 1.1, "colour_CIELAB": {"L*": 92, "a*": 0, "b*": -2, "C*": 2}, "sunlight_absorbed_by_an_opaque_piece_percent": 16, "daylight_through_a_10_nm_film_percent": 12, "width_of_hyperbolic_range_eV": 0.0, "absorption_of_a_small_sphere_in_water_um2_per_um3": {"400 to 700 nm": 6.0, "700 to 1350 nm": 1.7}, "mean_interband_ε2_from_800_to_2500_nm": 80}, "ground_state": {"method": "r²SCAN", "program": "dft", "energy_above_hull_meV_per_atom": 80, "magnetic_order": "none"}, "notes_on_the_results": {"notes": ["The free electrons' plasma energy is 7.32 eV (7.3 along a, 7.1 along b and 7.6 along c). With the transitions between bands, the lowest plasmon lies at 11.69 eV, where the mean ε₁ rises through zero and ε₂, with the free electrons' part, is 0.66.", "The mean ε₂ of the transitions between bands is already over 1 at 0.3 eV, the lowest energy that is looked at, so no onset is given. A clear window, in which it stays under 1 just above the plasmon, is looked for only where the plasmon lies under 5 eV.", "At 633 nm, by axis, ε is −15 + 34i along a, −35 + 21i along b and −33 + 21i along c. Depending on the polarisation, it reflects 71% along a, 85% along b and 84% along c, a contrast of 14 points.", "The absorption of a small sphere of it in water has no strong, clear peak between 0.5 and 5 eV, but rises to 83 μm² per μm³ by 5 eV. The sphere's plasmon needs ε₁ near −3.5 and a small ε₂."]}, "run_times": {"this_property": ["r²SCAN single point with independent-particle optics (12 atoms, 320 k-points, 160-point k-mesh for the optics, 134 bands, k·p interpolation between the k-points): 2.3 min on 4 vCPUs (AMD EPYC)."]}}